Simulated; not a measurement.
{"formula": "Mg2Au4ZnSn", "space_group": "R-3m", "property": "Mössbauer parameters", "of": {"nucleus": "197Au"}, "method": {"name": "r²SCAN", "program": "dft", "known_error": "Those of linear gold(I) were 11 to 38% too small, and those of square-planar gold(III) up to 1.9 mm/s off, most of all where the measured one is near zero."}, "notes": ["Spin–orbit coupling is left out, which can move the gradients at and beside Au and Sn. In our tests it moved some heavy elements' by next to nothing, and Bi's in Bi₂Se₃ by over half.", "The line was fitted to shifts from −1.47 to +2.45 mm/s, so one outside that range may be further off."], "structure": {"cell": {"a": 4.615, "c": 23.376}, "sites": [["Mg", "6c", 0, 0, 0.2513], ["Au", "6c", 0, 0, 0.1155], ["Au", "6c", 0, 0, 0.3678], ["Zn", "3a", 0, 0, 0], ["Sn", "3b", 0, 0, 0.5]], "relaxed_in": "r²SCAN", "starting_structure": "a calculated one from the Alexandria database"}, "values": {"sites": {"Au1": {"isomer_shift_mm_per_s": null, "quadrupole_splitting_mm_per_s": null}, "Au2": {"isomer_shift_mm_per_s": null, "quadrupole_splitting_mm_per_s": 0.66, "Vzz_1e21_V_per_m2": 6.26, "asymmetry": 0, "Vzz_axis": "along c (towards a neighbouring Mg)"}}}, "ground_state": {"method": "r²SCAN", "program": "dft", "energy_above_hull_meV_per_atom": 61, "magnetic_order": "none"}, "notes_on_the_results": {"notes": ["The parameters are for atoms at rest. Velocities are for the γ ray of 77.3 keV. The splitting has the sign of eQVzz, for the ground level's tabulated quadrupole moment Q of +547 mb (Stone, IAEA, INDC(NDS)-0833, 2021). A site's number counts its element's sites in the structure's order.", "At Au1 the isomer shift comes out as +4.26 mm/s.", "At Au1 the calculation gives a quadrupole splitting of 0.00 mm/s, from Vzz = −0.047 along c (towards a neighbouring Zn) and η = 0 (a coarser mesh of k-points changes it by 0.03 mm/s), with Vzz in 10²¹ V/m². The mesh changes the quadrupole splitting by more than its size, so it isn't given as a value.", "At Au2 the isomer shift comes out as +2.84 mm/s.", "By Löwdin's projections in the DFT code, Au1's d orbitals hold 9.76 electrons, and dxy + dx²−y² − (dxz + dyz)/2 − dz² is −0.02, with z along the axis of Vzz; Au2's d orbitals hold 9.80 electrons, and dxy + dx²−y² − (dxz + dyz)/2 − dz² is +0.01, with z along the axis of Vzz. These counts move charge from anions to cations, so they compare only between sites with like neighbours, and to about 0.03 electron. A positive imbalance makes Vzz more positive, but uneven p orbitals, which aren't counted, often outweigh it.", "The isomer shift is against a source in Pt, from the density at the nucleus by a straight line that is fitted to the measured shifts of 12 sites. It misses those by nearly a fifth of their range, so the shift isn't given as a value."]}, "run_times": {"this_property": ["r²SCAN single point with electric field gradients (8 atoms, 2,916 k-points): 2.2 min on 4 vCPUs (Intel Xeon).", "r²SCAN single point with electric field gradients on a coarser k-mesh as a check (8 atoms, 1,372 k-points): 69 s on 4 vCPUs (Intel Xeon).", "r²SCAN single point (8 atoms, 784 k-points): 17 s on 4 vCPUs (AMD EPYC).", "Together these used 15 vCPU-minutes."]}}